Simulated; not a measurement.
{"material": "amorphous Al₂Sn₂O₇ on monolayer WSe₂", "family": "amorphous insulators on monolayer channels", "design": {"channel": "WSe2", "host": "Sn", "guest": "Al", "share": 0.5, "nitrogen": 0}, "what": "one periodic stack of amorphous Al₂Sn₂O₇ and monolayer WSe₂, with two interfaces", "formula": "Al24Sn24W12H8O88Se24", "method": "A stack is periodic, with one perfect trigonal prismatic sheet of 12 formula units between the two faces of a film of the insulator. The film was melted and quenched alone by the learned potential PET-MAD, with every mass set to 25 u, and four hydrogens on each face, which extra anions balance (two H₂O in an oxide). Restraints kept it within 21 Å, the anions apart, and each hydrogen on an anion near its face. That potential, with D3's dispersion, laid the sheet on the film and set the stack's height. Then r²SCAN+rVV10 relaxed its atoms for up to about eight steps at Γ, and r²SCAN at one other k-point lined up the sheet and the film's middle by the potentials at their atoms. The insulator's edges are medians over 6 cells of the glass alone, which PET-MAD quenched and r²SCAN relaxed. They are from PBE0 with 1/ε∞ of exact exchange, in one snapshot of PET-MAD's zero-point and 300 K vibrations. The sheet is cut from the 2H crystal, as r²SCAN+rVV10 relaxes that. Its edges are the free sheet's in HSE06, each moved as spin–orbit coupling moves r²SCAN's. The code is our DFT code, but for the crystal, the spin–orbit shifts and the glass's ε∞, which are VASP's.", "check_against_measurements": {"summary": "This method failed its check, against 20 barriers for holes by photoemission on MoS₂ and WS₂ of one or more layers. A change of insulator was 1.31 eV off (root mean square), where 0.5 was allowed and predicting no change gives 1.28. The values were 1.0 eV off, and the worst, one each of TiO₂ and ZnO, 2.5 eV. Three changes of channel on silica were 0.95 eV off, against 0.57. Six conduction edges by internal photoemission were from 0.4 eV too low to 1.4 eV too high. These figures are from before hydrogen was tethered to the anions in the melt. The channel's gap, which the barrier for electrons subtracts, is unchecked, as are the density, the permittivity and the bonds.", "properties": {}}, "caveats": ["The barriers rest on the dipoles of the film's faces, which the potential and the assumed amount of hydrogen set, and the standard errors leave that out. The potential feels no long-range field, and nothing keeps a film unpolarised. So a stack's barriers are for the film's middle, between faces whose own can differ by 2 eV. An insulator that is grown on a sheet may meet it quite differently, and its screening of the sheet's gap isn't included.", "A stack has a gap if r²SCAN gives it over 0.3 eV at its one k-point. The others are averaged in, and the mean is unsound if they are the majority.", "By our own rule, a cell is partly crystallised if its cations' strongest Bragg peak is over half a perfect crystal's. Glassy ones have 0.15 to 0.4 of it, and some lie between.", "The hybrid's gaps of these glasses can miss those of real films by about 2 eV either way. Silica's is 9.9 eV against a measured 8.9 (Afanas'ev and Stesmans, 2000).", "The quick quench leaves defects in some films, such as molecules of water, or silicon with under four anions."], "this_stack": {"electron_barrier_ev": -1.133, "hole_barrier_ev": 3.708, "r2scan_gap_at_one_k_point_ev": 0.833}, "mean_of_all_stacks": {"electron_barrier_ev": -1.092, "hole_barrier_ev": 3.667, "percent_with_a_gap": 81.25}, "partly_crystallised": false, "strongest_bragg_peak_of_the_cations": 0.215, "closest_pair_across_without_hydrogen": {"atoms": "Se–O", "angstrom": 2.99}, "hydrogens_on_no_anion": 0, "quench_ps": 15.0, "structure_from_learned_potential": {"lattice_angstrom": [[11.424, 0.0, 0.0], [-5.712, 9.894, 0.0], [0.0, 0.0, 24.038]], "sites_fractional": [["W", 0.1612, 0.6577, 0.0582], ["Se", 0.8255, 0.323, 0.9901], ["Se", 0.8259, 0.324, 0.1281], ["W", 0.3269, 0.9916, 0.0583], ["Se", 0.9927, 0.6568, 0.99], ["Se", 0.994, 0.6595, 0.1259], ["W", 0.1595, 0.1584, 0.0584], ["Se", 0.8226, 0.825, 0.9918], ["Se", 0.8264, 0.8254, 0.1278], ["W", 0.3253, 0.491, 0.0585], ["Se", 0.992, 0.157, 0.9892], ["Se", 0.9939, 0.1593, 0.1282], ["W", 0.4927, 0.8252, 0.0589], ["Se", 0.1586, 0.4902, 0.9888], ["Se", 0.1586, 0.4907, 0.1274], ["W", 0.4928, 0.3246, 0.0581], ["Se", 0.1601, 0.9918, 0.9892], ["Se", 0.1601, 0.992, 0.1277], ["W", 0.6572, 0.6564, 0.0596], ["Se", 0.3263, 0.325, 0.9889], ["Se", 0.3262, 0.3249, 0.1275], ["W", 0.8255, 0.9935, 0.0596], ["Se", 0.4928, 0.6584, 0.9897], ["Se", 0.4908, 0.6574, 0.1284], ["W", 0.6592, 0.1572, 0.059], ["Se", 0.3271, 0.8248, 0.9889], ["Se", 0.3256, 0.8246, 0.1279], ["W", 0.825, 0.4892, 0.0586], ["Se", 0.4939, 0.1583, 0.9887], ["Se", 0.4924, 0.1582, 0.1277], ["W", 0.9936, 0.8264, 0.0585], ["Se", 0.6601, 0.4924, 0.9894], ["Se", 0.6587, 0.4893, 0.1277], ["W", 0.992, 0.3234, 0.0585], ["Se", 0.6596, 0.9914, 0.9893], ["Se", 0.6583, 0.9914, 0.1288], ["O", 0.9957, 0.1122, 0.5627], ["O", 0.8257, 0.947, 0.7575], ["Al", 0.68, 0.3218, 0.8428], ["Al", 0.5396, 0.2307, 0.6495], ["O", 0.4746, 0.8079, 0.6622], ["Al", 0.9358, 0.8988, 0.3695], ["O", 0.7872, 0.8324, 0.5861], ["O", 0.269, 0.8481, 0.6006], ["O", 0.5149, 0.0475, 0.5988], ["O", 0.2031, 0.2037, 0.622], ["Sn", 0.0952, 0.6901, 0.6277], ["Al", 0.4545, 0.7141, 0.8058], ["Sn", 0.3005, 0.233, 0.6954], ["O", 0.6043, 0.3118, 0.5877], ["Al", 0.0201, 0.3531, 0.4255], ["Sn", 0.6366, 0.6385, 0.5616], ["O", 0.5935, 0.406, 0.8575], ["O", 0.6398, 0.1746, 0.683], ["O", 0.3366, 0.1408, 0.5363], ["O", 0.1712, 0.7516, 0.8263], ["O", 0.0006, 0.6251, 0.444], ["O", 0.4916, 0.4562, 0.5331], ["O", 0.9923, 0.7638, 0.5724], ["O", 0.2318, 0.2853, 0.4994], ["O", 0.0417, 0.3113, 0.2897], ["Al", 0.1821, 0.1533, 0.5487], ["O", 0.7847, 0.7208, 0.496], ["Sn", 0.544, 0.3182, 0.508], ["O", 0.1801, 0.5993, 0.6687], ["O", 0.3048, 0.6408, 0.4703], ["O", 0.971, 0.8165, 0.7712], ["O", 0.9804, 0.5296, 0.576], ["Sn", 0.3974, 0.9389, 0.6738], ["Al", 0.4478, 0.9781, 0.8242], ["Al", 0.8182, 0.2362, 0.6701], ["O", 0.8344, 0.3772, 0.8763], ["O", 0.9448, 0.7895, 0.8939], ["O", 0.7028, 0.0211, 0.3674], ["Al", 0.1928, 0.0097, 0.4463], ["O", 0.8462, 0.4089, 0.3329], ["O", 0.319, 0.0219, 0.838], ["O", 0.3077, 0.1684, 0.421], ["O", 0.1277, 0.4972, 0.3793], ["Sn", 0.3646, 0.9811, 0.5364], ["O", 0.5601, 0.1548, 0.4912], ["Sn", 0.4685, 0.3003, 0.3625], ["O", 0.5966, 0.1415, 0.8321], ["O", 0.2087, 0.6029, 0.2527], ["O", 0.8224, 0.1876, 0.7439], ["O", 0.7549, 0.7542, 0.6875], ["O", 0.4477, 0.5503, 0.8228], ["O", 0.509, 0.3594, 0.6807], ["O", 0.0788, 0.181, 0.7237], ["Sn", 0.9978, 0.1117, 0.6487], ["Al", 0.7961, 0.7739, 0.7644], ["O", 0.0941, 0.321, 0.8209], ["Al", 0.6213, 0.5448, 0.6792], ["O", 0.3147, 0.7761, 0.3688], ["Sn", 0.3449, 0.6222, 0.3868], ["Sn", 0.0965, 0.867, 0.8392], ["O", 0.9592, 0.0386, 0.3231], ["O", 0.208, 0.8196, 0.7117], ["Al", 0.0983, 0.2203, 0.3294], ["Al", 0.8803, 0.7729, 0.632], ["O", 0.7462, 0.0012, 0.4978], ["Al", 0.2467, 0.2858, 0.4231], ["O", 0.2862, 0.6192, 0.7742], ["O", 0.4942, 0.991, 0.7496], ["Sn", 0.051, 0.4937, 0.3006], ["O", 0.7391, 0.5778, 0.6175], ["O", 0.9189, 0.5125, 0.2416], ["Al", 0.4678, 0.7698, 0.487], ["O", 0.7862, 0.0473, 0.6499], ["Sn", 0.1458, 0.7553, 0.3966], ["Al", 0.2578, 0.1224, 0.8066], ["O", 0.5244, 0.5978, 0.6375], ["Sn", 0.8281, 0.5683, 0.3085], ["O", 0.2461, 0.8968, 0.4669], ["O", 0.8481, 0.0953, 0.8604], ["O", 0.7266, 0.7013, 0.8332], ["Al", 0.0826, 0.8849, 0.7125], ["O", 0.4898, 0.9168, 0.5117], ["O", 0.0765, 0.3964, 0.4937], ["Sn", 0.9483, 0.1393, 0.7893], ["O", 0.7587, 0.4633, 0.5208], ["O", 0.3739, 0.1035, 0.6628], ["Sn", 0.91, 0.6441, 0.5069], ["O", 0.9884, 0.549, 0.7588], ["O", 0.7474, 0.6393, 0.2442], ["O", 0.6981, 0.5584, 0.7478], ["O", 0.0878, 0.9054, 0.3903], ["O", 0.8585, 0.9304, 0.4267], ["O", 0.0813, 0.2428, 0.402], ["Sn", 0.3475, 0.5923, 0.6533], ["O", 0.2394, 0.485, 0.5832], ["Al", 0.7824, 0.4292, 0.5937], ["O", 0.8237, 0.4116, 0.6651], ["O", 0.4936, 0.6787, 0.5382], ["Al", 0.7062, 0.9367, 0.4267], ["Sn", 0.0268, 0.3769, 0.5713], ["O", 0.4623, 0.8415, 0.8458], ["Al", 0.787, 0.008, 0.3067], ["O", 0.6988, 0.8519, 0.2769], ["Sn", 0.3277, 0.4873, 0.5101], ["O", 0.5459, 0.1861, 0.3392], ["O", 0.2803, 0.2825, 0.3387], ["O", 0.6138, 0.4795, 0.3203], ["O", 0.31, 0.433, 0.7025], ["Al", 0.1569, 0.6672, 0.7626], ["O", 0.5691, 0.3846, 0.4304], ["O", 0.967, 0.7101, 0.6767], ["O", 0.9929, 0.2938, 0.6461], ["O", 0.3378, 0.2889, 0.7809], ["O", 0.8176, 0.7315, 0.3464], ["Al", 0.8298, 0.484, 0.7329], ["O", 0.5779, 0.7453, 0.7552], ["Sn", 0.6294, 0.6687, 0.3066], ["Al", 0.5963, 0.5292, 0.8169], ["O", 0.2074, 0.0474, 0.7395], ["Sn", 0.8864, 0.9371, 0.5153], ["O", 0.1038, 0.0494, 0.8425], ["O", 0.01, 0.9404, 0.6569], ["O", 0.8104, 0.2634, 0.5763], ["O", 0.8455, 0.2631, 0.4215], ["O", 0.791, 0.1567, 0.281], ["O", 0.3558, 0.4657, 0.4254], ["Sn", 0.6722, 0.8798, 0.6959], ["O", 0.0325, 0.6656, 0.3268], ["Al", 0.655, 0.1633, 0.7584], ["O", 0.7125, 0.3405, 0.7701], ["Sn", 0.2649, 0.4264, 0.7838], ["O", 0.0856, 0.0065, 0.4996], ["O", 0.5554, 0.7809, 0.4257], ["Sn", 0.7264, 0.2143, 0.3569], ["Sn", 0.6624, 0.0959, 0.5402], ["O", 0.4388, 0.6115, 0.3187], ["H", 0.9692, 0.5822, 0.2142], ["H", 0.2885, 0.601, 0.2648], ["H", 0.8907, 0.2262, 0.2758], ["H", 0.8067, 0.7266, 0.2275], ["H", 0.8539, 0.1782, 0.8736], ["H", 0.9379, 0.8687, 0.9024], ["H", 0.799, 0.7168, 0.86], ["H", 0.9116, 0.4275, 0.8524]]}, "structure_after_r2scan": {"lattice_angstrom": [[11.424, 0.0, 0.0], [-5.712, 9.894, 0.0], [0.0, 0.0, 24.038]], "sites_fractional": [["W", 0.2093, 0.6539, 0.0615], ["Se", 0.8758, 0.3206, 0.9924], ["Se", 0.8744, 0.3203, 0.131], ["W", 0.3742, 0.9875, 0.0605], ["Se", 0.0423, 0.6534, 0.9925], ["Se", 0.0421, 0.6548, 0.1299], ["W", 0.2069, 0.1537, 0.0608], ["Se", 0.8728, 0.8238, 0.9943], ["Se", 0.8737, 0.8214, 0.1301], ["W", 0.3738, 0.4873, 0.0607], ["Se", 0.0401, 0.1547, 0.9914], ["Se", 0.0422, 0.1554, 0.1314], ["W", 0.5414, 0.8216, 0.0613], ["Se", 0.2073, 0.4873, 0.9913], ["Se", 0.2089, 0.4875, 0.1309], ["W", 0.5412, 0.3211, 0.06], ["Se", 0.2067, 0.9868, 0.991], ["Se", 0.2085, 0.9881, 0.1304], ["W", 0.7058, 0.6522, 0.0613], ["Se", 0.3734, 0.3205, 0.9909], ["Se", 0.3746, 0.3206, 0.1298], ["W", 0.8738, 0.991, 0.062], ["Se", 0.5408, 0.6545, 0.9913], ["Se", 0.5398, 0.6535, 0.1305], ["W", 0.7077, 0.154, 0.0611], ["Se", 0.3748, 0.8204, 0.9914], ["Se", 0.3748, 0.8218, 0.1308], ["W", 0.8738, 0.4867, 0.0613], ["Se", 0.542, 0.1544, 0.9908], ["Se", 0.5404, 0.1546, 0.1299], ["W", 0.0419, 0.8215, 0.0613], ["Se", 0.709, 0.4882, 0.9909], ["Se", 0.7061, 0.4856, 0.1302], ["W", 0.0421, 0.3211, 0.0617], ["Se", 0.7073, 0.9879, 0.9914], ["Se", 0.7064, 0.9884, 0.1315], ["O", 0.9938, 0.1252, 0.565], ["O", 0.7874, 0.9133, 0.7655], ["Al", 0.6439, 0.2909, 0.8437], ["Al", 0.5827, 0.2771, 0.6575], ["O", 0.4815, 0.8252, 0.6538], ["Al", 0.9187, 0.9092, 0.3672], ["O", 0.7842, 0.8406, 0.5859], ["O", 0.2685, 0.8125, 0.5744], ["O", 0.5045, 0.0401, 0.5851], ["O", 0.2021, 0.2038, 0.6232], ["Sn", 0.1086, 0.708, 0.6219], ["Al", 0.4231, 0.6882, 0.8049], ["Sn", 0.3179, 0.243, 0.6921], ["O", 0.6016, 0.3144, 0.5856], ["Al", 0.0127, 0.3701, 0.4299], ["Sn", 0.6249, 0.653, 0.5608], ["O", 0.5827, 0.3974, 0.858], ["O", 0.6368, 0.1554, 0.6793], ["O", 0.3296, 0.141, 0.5342], ["O", 0.1915, 0.7814, 0.7914], ["O", 0.9871, 0.6374, 0.4398], ["O", 0.4795, 0.4686, 0.5364], ["O", 0.988, 0.7693, 0.5668], ["O", 0.2275, 0.2982, 0.5028], ["O", 0.024, 0.3219, 0.2931], ["Al", 0.1797, 0.1607, 0.5484], ["O", 0.7678, 0.7332, 0.4935], ["Sn", 0.5335, 0.3324, 0.5093], ["O", 0.1856, 0.6222, 0.6818], ["O", 0.2935, 0.6583, 0.471], ["O", 0.9728, 0.8168, 0.7633], ["O", 0.9732, 0.5263, 0.5877], ["Sn", 0.4242, 0.9701, 0.6639], ["Al", 0.4037, 0.9466, 0.8164], ["Al", 0.8065, 0.1906, 0.6801], ["O", 0.7928, 0.3161, 0.8741], ["O", 0.9517, 0.7437, 0.8859], ["O", 0.691, 0.0392, 0.3735], ["Al", 0.1746, 0.019, 0.4417], ["O", 0.8302, 0.4222, 0.3407], ["O", 0.288, 0.01, 0.8373], ["O", 0.2924, 0.1799, 0.4214], ["O", 0.1133, 0.5104, 0.3817], ["Sn", 0.3497, 0.9755, 0.527], ["O", 0.5727, 0.193, 0.4789], ["Sn", 0.4534, 0.3149, 0.3646], ["O", 0.5539, 0.1133, 0.8308], ["O", 0.1857, 0.6097, 0.2529], ["O", 0.7976, 0.1587, 0.753], ["O", 0.7498, 0.7502, 0.6886], ["O", 0.4375, 0.539, 0.8223], ["O", 0.5163, 0.3852, 0.6812], ["O", 0.0501, 0.1665, 0.7293], ["Sn", 0.0004, 0.1129, 0.6511], ["Al", 0.7987, 0.7602, 0.7638], ["O", 0.0849, 0.2934, 0.8279], ["Al", 0.6281, 0.5626, 0.6773], ["O", 0.3008, 0.7841, 0.3657], ["Sn", 0.3322, 0.6337, 0.3878], ["Sn", 0.0887, 0.8552, 0.8309], ["O", 0.9438, 0.0543, 0.3246], ["O", 0.2224, 0.8674, 0.6757], ["Al", 0.0841, 0.2343, 0.3321], ["Al", 0.8783, 0.7728, 0.6277], ["O", 0.7347, 0.0059, 0.4995], ["Al", 0.2346, 0.2994, 0.4263], ["O", 0.248, 0.5791, 0.7841], ["O", 0.4758, 0.9786, 0.7454], ["Sn", 0.0322, 0.5008, 0.3023], ["O", 0.7347, 0.5915, 0.6122], ["O", 0.8893, 0.5058, 0.2442], ["Al", 0.4578, 0.7847, 0.486], ["O", 0.7867, 0.0319, 0.6557], ["Sn", 0.1323, 0.7667, 0.3917], ["Al", 0.234, 0.1138, 0.8019], ["O", 0.5222, 0.6103, 0.6378], ["Sn", 0.8097, 0.5748, 0.3083], ["O", 0.2295, 0.9062, 0.4586], ["O", 0.8311, 0.0786, 0.8682], ["O", 0.7234, 0.6929, 0.8333], ["Al", 0.0876, 0.8906, 0.7034], ["O", 0.4898, 0.9471, 0.4884], ["O", 0.0784, 0.4139, 0.4982], ["Sn", 0.934, 0.1078, 0.7994], ["O", 0.7568, 0.4764, 0.5188], ["O", 0.4126, 0.142, 0.6646], ["Sn", 0.8938, 0.6594, 0.5008], ["O", 0.9598, 0.5295, 0.7614], ["O", 0.7261, 0.6465, 0.246], ["O", 0.6986, 0.5599, 0.7494], ["O", 0.0722, 0.9171, 0.3855], ["O", 0.8472, 0.9411, 0.4265], ["O", 0.0689, 0.2563, 0.4054], ["Sn", 0.3515, 0.6043, 0.6638], ["O", 0.2303, 0.4969, 0.591], ["Al", 0.7808, 0.4409, 0.5911], ["O", 0.7654, 0.4105, 0.6668], ["O", 0.4828, 0.6961, 0.5386], ["Al", 0.6918, 0.9411, 0.4282], ["Sn", 0.0165, 0.3758, 0.5759], ["O", 0.4353, 0.8216, 0.8405], ["Al", 0.7713, 0.0266, 0.3107], ["O", 0.6837, 0.8652, 0.2863], ["Sn", 0.31, 0.5021, 0.5138], ["O", 0.5311, 0.1994, 0.3455], ["O", 0.2662, 0.297, 0.3412], ["O", 0.5982, 0.4879, 0.3224], ["O", 0.2926, 0.423, 0.7035], ["Al", 0.1321, 0.6252, 0.7558], ["O", 0.5456, 0.4056, 0.4332], ["O", 0.9705, 0.7134, 0.6711], ["O", 0.9734, 0.2868, 0.6507], ["O", 0.3351, 0.2814, 0.7797], ["O", 0.8027, 0.7379, 0.348], ["Al", 0.7991, 0.4677, 0.7373], ["O", 0.5081, 0.7059, 0.7398], ["Sn", 0.6147, 0.6786, 0.3096], ["Al", 0.5862, 0.5224, 0.8194], ["O", 0.2054, 0.0533, 0.7325], ["Sn", 0.8779, 0.9507, 0.5159], ["O", 0.0714, 0.0332, 0.8323], ["O", 0.0033, 0.9401, 0.6526], ["O", 0.8085, 0.274, 0.5696], ["O", 0.8371, 0.2793, 0.4299], ["O", 0.7637, 0.17, 0.2866], ["O", 0.3373, 0.4785, 0.429], ["Sn", 0.6562, 0.8647, 0.6987], ["O", 0.0167, 0.6758, 0.3235], ["Al", 0.6318, 0.1392, 0.7619], ["O", 0.6775, 0.3149, 0.7688], ["Sn", 0.2471, 0.4008, 0.7862], ["O", 0.0752, 0.017, 0.4983], ["O", 0.5444, 0.7822, 0.4251], ["Sn", 0.7098, 0.2298, 0.3671], ["Sn", 0.6586, 0.1224, 0.5288], ["O", 0.4229, 0.6157, 0.3202], ["H", 0.9372, 0.5671, 0.2134], ["H", 0.2623, 0.5976, 0.2601], ["H", 0.8549, 0.2393, 0.2746], ["H", 0.7865, 0.7279, 0.2253], ["H", 0.8196, 0.1573, 0.8728], ["H", 0.9499, 0.8039, 0.9143], ["H", 0.7933, 0.7025, 0.86], ["H", 0.8773, 0.3895, 0.8611]]}, "definitions": "The barrier for holes is the channel's valence edge less the insulator's, and that for electrons is the insulator's conduction edge less the channel's. By our own rule, the glass's valence edge passes over one filled level for every 20 anions, which in oxides usually puts it 0.2 to 0.7 eV under the highest, and with nitrogen can put it further. Its conduction edge passes over up to as many empty levels that are spread over fewer than ten atoms.", "run_times": ["r²SCAN and HSE06 on the channel in our DFT code, 2 runs (3 to 12 atoms): 24 to 45 s each on 16 vCPUs (AMD EPYC, Intel Xeon).", "melt, quench and vibrations of the glass with PET-MAD, 6 runs (121 atoms): 2,527 to 3,013 s each on 4 vCPUs (AMD EPYC).", "r²SCAN relaxation of the glass in our DFT code, 6 runs (121 atoms): 102 to 208 s each on 16 vCPUs (AMD EPYC, Intel Xeon).", "levels of the glass in our DFT code, once with HSE06 and twice with dielectric-dependent PBE0, 6 runs (121 atoms): 276 to 430 s each on 16 vCPUs (AMD EPYC, Intel Xeon).", "melt and quench of the film with PET-MAD, 16 runs (144 atoms): 839 to 2,381 s each on 4 vCPUs (AMD EPYC, Intel Xeon).", "relaxation of the sheet on the film with PET-MAD and D3, 16 runs (180 atoms): 289 to 838 s each on 4 vCPUs (AMD EPYC, Intel Xeon).", "r²SCAN+rVV10 relaxation of the stack in our DFT code, 16 runs (180 atoms): 81 to 252 s each on 16 vCPUs (AMD EPYC, Intel Xeon)."]}